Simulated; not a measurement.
{"material": "amorphous Zr₆₀Nb₄₀ oxide", "nominal_atomic_percent": {"Nb": 12.5, "O": 68.75, "Zr": 18.75}, "how_its_cells_were_made": "The learned potential PET-MAD-S 1.6 cooled 6 melts of about 96 atoms (starting temperature 3400 to 4200 K) at 74 to 92 K/ps, with its pressure corrected to DFT's, to 45% of their starting temperature, and then to 300 K in a few ps. VASP, in r²SCAN+rVV10 without spin, then relaxed each glass's atoms and volume at 0 K. Springs kept the hot anions from pairing. So fast a quench leaves more disorder than a real glass has, and the composition may really crystallise or unmix.", "cell": "Number 1 of 6. One cell's values scatter about the glass's.", "atoms_in_the_cell": {"Nb": 12, "O": 68, "Zr": 19}, "structure": {"method": "A learned potential's quench, last relaxed in r²SCAN+rVV10 by our DFT code.", "cubic_cell_side_angstrom": 10.775, "positions_angstrom": {"Nb": [[1.61, 1.28, 6.33], [10.69, 8.87, 5.25], [7.48, 2.95, 0.96], [8.69, 7.04, 6.99], [10.45, 7.03, 2.02], [7.19, 8.08, 4.56], [8.21, 0.4, 3.04], [6.26, 2.37, 5.37], [3.08, 9.57, 1.43], [1.88, 4.12, 8.02], [4.38, 2.93, 2.85], [8.24, 1.21, 8.53]], "O": [[9.1, 8.19, 8.32], [5.86, 4.1, 9.12], [0.41, 10.69, 5.78], [8.28, 3.2, 8.45], [2.79, 10.2, 3.24], [4.26, 8.09, 1.84], [2.92, 2.54, 7.25], [1.97, 5.04, 6.09], [0.84, 1.98, 0.45], [4.45, 10.69, 0.99], [1.82, 7.74, 1.28], [3.54, 6.96, 4.41], [4.36, 0.83, 9.06], [7.91, 9.41, 3.23], [6.81, 4.81, 0.52], [6.21, 6.23, 4.94], [9.02, 3.64, 0.15], [3.27, 4.36, 3.67], [10.01, 0.68, 3.08], [4.81, 5.62, 1.79], [6.74, 9.04, 0.5], [7.41, 0.92, 1.39], [1.13, 5.91, 3.16], [5.61, 9.05, 4.43], [5.86, 3.95, 3.93], [4.98, 3.54, 6.32], [8.59, 6.55, 5.06], [1.78, 6.02, 8.55], [7.82, 6.91, 10.36], [7.12, 6.94, 2.85], [9.41, 8.33, 1.27], [1.57, 0.48, 8.27], [9.64, 0.81, 9.67], [4.18, 6.09, 7.1], [8.82, 8.94, 5.56], [0.61, 3.72, 9.27], [7.51, 10.22, 9.03], [3.37, 3.83, 9.24], [7.11, 6.13, 7.92], [5.34, 2.97, 1.19], [6.87, 8.06, 6.59], [1.25, 10.47, 1.31], [4.88, 1.64, 4.13], [0.12, 6.16, 0.22], [10.71, 8.35, 3.5], [7.64, 3.69, 5.61], [2.55, 9.52, 10.22], [9.41, 5.35, 7.7], [2.53, 4.87, 0.81], [9.1, 1.43, 6.91], [0.58, 2.96, 6.8], [7.46, 1.07, 4.59], [9.31, 5.69, 2.47], [9.9, 4.29, 4.83], [6.78, 1.77, 9.92], [3.0, 2.03, 2.14], [1.58, 2.08, 4.55], [0.51, 3.36, 2.49], [1.88, 8.58, 5.36], [1.92, 8.44, 8.14], [5.03, 6.57, 10.03], [5.04, 9.13, 9.06], [0.01, 7.34, 6.4], [4.06, 8.54, 6.78], [10.72, 9.08, 10.02], [3.2, 0.13, 6.18], [6.33, 1.54, 7.1], [7.99, 3.17, 2.69]], "Zr": [[5.45, 7.41, 7.98], [5.86, 10.69, 10.3], [0.6, 4.06, 0.55], [7.77, 4.96, 9.41], [1.02, 4.22, 4.32], [3.03, 6.37, 2.42], [1.11, 1.35, 2.51], [4.57, 4.71, 10.7], [4.56, 5.27, 5.2], [2.27, 7.06, 6.68], [3.35, 9.97, 8.19], [1.33, 7.66, 9.96], [8.59, 8.76, 10.2], [4.84, 2.61, 8.19], [6.23, 7.13, 1.04], [3.69, 9.32, 4.83], [7.85, 5.04, 3.89], [0.77, 0.25, 10.12], [9.38, 3.51, 6.72]]}}, "density": {"method": "The volume that VASP's r²SCAN+rVV10 gave after the learned potential's quench.", "known_error": "It was 4% from the measured density (root mean square) in 45 oxide glasses and dense films.", "g_per_cm3": 5.22}, "thermal_conductivity": {"method": "Calculated by the harmonic theory of Allen and Feldman, in r²SCAN+rVV10 without spin, by our plane-wave PAW DFT code. That relaxed the cell's atoms again at its volume, to 0.003 eV/Å, and found its force constants by perturbation theory, at 500 eV and Γ. They were interpolated to 4×4×4 wavevectors, with the long-ranged forces of the Born charges. A mode's diffusivity sums its couplings to the others by the heat flux, and we gave that sum's delta function a Gaussian's standard deviation of 1.2 meV, which is four spacings of the lower half of the modes. The modes have Bose–Einstein statistics, and the structure is frozen at every temperature. Anharmonicity, the long free paths of sound waves, any electrons' heat and a film's interfaces are left out.", "known_error": "It usually reads low, and it failed its check on films. For about 55 bulk oxide glasses at room temperature, it gave a median 0.8 of the measured value, and 0.65 to 1.1 for eight in ten. About a quarter of those were measured as diffusivities, which we multiplied by our own heat capacities. For 19 oxide and nitride films the median was 0.8 too, but that range was 0.5 to 1.6, and it predicted the changes between one laboratory's films no better than assuming none. In–Zn and In–Ga–Zn oxides read 0.45 to 0.75, and no oxide of Hf or Zr could be checked. Other temperatures are nearly unchecked, and the cold values can be much lower still, as Si₃N₄'s was at 100 K.", "at_300_k_w_per_m_k": 0.979, "along_x_y_and_z_at_300_k_w_per_m_k": [0.962, 0.962, 1.01], "by_temperature_w_per_m_k": {"100 K": 0.462, "150 K": 0.66, "200 K": 0.803, "250 K": 0.906, "300 K": 0.979, "400 K": 1.07, "500 K": 1.12, "600 K": 1.16}}, "dielectric_response": {"method": "Perturbation theory in r²SCAN+rVV10 by our DFT code, on a shifted 2×2×2 mesh, with the ions' part from the harmonic modes at Γ. One soft mode can dominate that part in a cell.", "known_error": "These weren't themselves checked against measurements. In 356 oxide cells both constants were a median 2% above those of a method in VASP, whose static constant erred by about 25% against measured oxides. That one was 1.6 to 1.8 times too high for five of nine films with much La or Zr, and only 0.4 to 0.6 of the four highest measured constants, those of Nb₂O₅, SrTa₂O₆, LaLuO₃ and a bismuth borate.", "electronic_dielectric_constant": 4.88, "static_dielectric_constant": 24.9, "mean_born_charges_e": {"Nb": 6.13, "O": -2.59, "Zr": 5.4}}, "run_times": ["r²SCAN+rVV10 relaxation, perturbation theory with a field and Allen–Feldman sums in our DFT code (99 atoms): 521 s on 16 vCPUs (AMD EPYC)."]}